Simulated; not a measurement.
{"formula": "Hf2Ni3Ga5", "space_group": "Cmc2_1", "property": "Bader charges", "method": {"name": "r²SCAN, with Bader's analysis of the density", "program": "our DFT code", "known_error": "In our tests on over 100 crystals, our DFT code's and VASP's mean charges of an element differed by 0.01 e in the median, and by about 0.3 e at most, in perchlorates, where our DFT code's match a calculation with all the electrons."}, "notes": ["Sites are numbered by element in the order of the structure's list, and are given only where an element's atoms differ by 0.05 e or more.", "A Bader charge is not an oxidation state: in a salt it's usually smaller, and in an alloy it also counts how the atoms share the space.", "Our own script averages the atoms' charges, and gives any maximum of the density on a bond between two like atoms of a non-metal or metalloid to those atoms.", "Electrons between the atoms, as in an electride, count as an atom's unless the density has a maximum there.", "The values leave out spin–orbit coupling."], "values": {"mean_charges_e": {"Hf": 1.6, "Ni": -0.89, "Ga": -0.11}, "charges_of_unlike_sites_e": {"Ni1": -0.93, "Ni2": -0.74, "Ni3": -1.0, "Ga1": -0.24, "Ga2": -0.02, "Ga3": -0.17, "Ga4": 0.17, "Ga5": -0.28}, "mean_basin_volumes_Å3": {"Hf": 14.0, "Ni": 14.7, "Ga": 15.0}}, "structure": {"cell": {"a": 3.981, "b": 23.329, "c": 6.337}, "sites": [["Hf", "4a", 0, 0.0204, 0], ["Hf", "4a", 0, 0.3279, 0.0322], ["Ni", "4a", 0, 0.107, 0.7379], ["Ni", "4a", 0, 0.2758, 0.5429], ["Ni", "4a", 0, 0.4512, 0.7804], ["Ga", "4a", 0, 0.0994, 0.3534], ["Ga", "4a", 0, 0.2067, 0.8329], ["Ga", "4a", 0, 0.2116, 0.2462], ["Ga", "4a", 0, 0.379, 0.4998], ["Ga", "4a", 0, 0.4495, 0.1702]], "relaxed_in": "r²SCAN", "starting_structure": "a calculated one from the Alexandria database"}, "ground_state": {"method": "r²SCAN", "program": "our DFT code", "energy_above_hull_meV_per_atom": 27, "magnetic_order": "none"}, "run_times": {"this_property": ["Our DFT code, r²SCAN single point with Bader charges (20 atoms, 360 k-points): 64 s on 16 vCPUs (AMD EPYC)."]}}